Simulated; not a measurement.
{"formula": "La3MnS6", "space_group": "Cmc2_1", "property": "magnetic ground state among collinear orders", "method": {"name": "r²SCAN+rVV10", "program": "dft", "known_error": "On metals of V to Ni other than oxides and halides in our tests, it told rightly whether a magnet has a net moment or is an antiferromagnet in 82 of 96, made strong magnets' net moments 14% too large on average, and gave moments to 13 of 22 that have no magnetic order. Its competing phases and elements may have used any of our builds. Put on one zero, their energies agreed within 0.13 meV per atom in nine of ten, but about one magnetic run in fifty ended in another state."}, "notes": ["The moments are spins alone, and a site's is that within a sphere whose radius is about 0.4 of its atom's shortest bond.", "A label such as S2 counts that element's sites, in the structure's order.", "The polarisation is averaged over about 0.1 eV.", "Without a U, r²SCAN+rVV10 can turn an insulating sulfide or selenide with moments into a metal, as r²SCAN did GaV₄S₈ in our tests, though most such metals had no gap in HSE06 either.", "r²SCAN+rVV10 can give a metal moments that are too large, or that the real one lacks, and can choose the wrong order."], "caution": "Some of these results are doubtful; see the notes after them.", "structure": {"cell": {"a": 10.924, "b": 13.968, "c": 6.795}, "sites": [["La", "4a", 0, 0.1036, 0], ["La", "8b", 0.1828, 0.4001, 0.0635], ["Mn", "4a", 0, 0.3035, 0.6048], ["S", "4a", 0, 0.2802, 0.2676], ["S", "4a", 0, 0.4603, 0.7443], ["S", "8b", 0.1574, 0.2384, 0.7742], ["S", "8b", 0.1617, 0.0203, 0.2831]], "relaxed_in": "r²SCAN+rVV10", "starting_structure": "a calculated one from the Alexandria database"}, "values": {"magnetic_order": "ferromagnetic", "kind_of_order_is_decided_in_this_method": false, "net_moment_μB_per_formula_unit": 4.0, "magnetisation_T": 0.18, "site_moments_μB": {"Mn": 3.54, "S2": 0.04, "S3": -0.05}, "spin_polarisation_at_fermi_level_percent": 100, "whole_band_gap_of_the_insulating_spin_eV": 2.35, "list_of_orders": [{"order": "parallel spins", "energy_meV_per_magnetic_atom": 0}, {"order": "spins opposed in all of the Mn–Mn pairs at 6.46 Å and none at 6.60 Å", "energy_meV_per_magnetic_atom": 0.2}, {"order": "spins opposed in half of the Mn–Mn pairs at 6.46 Å and half at 6.60 Å", "energy_meV_per_magnetic_atom": 0.9}, {"order": "spins opposed in all of the Mn–Mn pairs at 6.46 Å and half at 6.60 Å", "energy_meV_per_magnetic_atom": 1.9}]}, "ground_state": {"method": "r²SCAN+rVV10", "program": "dft", "energy_above_hull_meV_per_atom": 96}, "notes_on_the_results": {"notes": ["By their coarse meshes of k-points, the list's energies can be several meV off.", "The magnetic order is undecided, since the lowest states are too close to rank with confidence. One of them has opposed spins and no net moment, and the values are for another.", "This is the lowest state found from seven collinear starts. The list's distances and energies, per Mn, are from rougher runs with fewer k-points, on the structure relaxed from parallel spins. With the full k-points, and relaxed only where that promised a gain, the best other state lies 0.1 meV per Mn higher. The list leaves out further states, from +2.8 up.", "It is a half-metal, with its gap in the minority spin."]}}